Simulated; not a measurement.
{"formula": "CaInBi4", "space_group": "Cmcm", "property": "optical response and colour of a metal", "method": {"name": "r²SCAN+rVV10", "program": "dft", "known_error": "In our tests on 21 metals, its reflectance near 633 nm missed the measured one by 4 percentage points in the median, but by 19 to 28 in copper, TiN and AuAl₂, and in an earlier test by 38 in VN."}, "notes": ["The spectrum is that of independent particles, without local fields or spin–orbit coupling. The free electrons' damping isn't calculated, but taken as 0.1 eV. The transitions between bands are smeared by 0.1 eV, and their lifetimes, which would smooth peaks and dips, are left out.", "A reflectance is a flat surface's at normal incidence, and the colour is that of its mirror reflection in daylight. They and ε are means over polarisations. The film is free-standing and has that mean ε, and the sunlight is AM1.5G. The sphere is far smaller than the wavelength, and a value for a range is a mean over photon energy.", "The lowest plasmon is taken as the first energy at which ε₁ rises through zero with an ε₂ under 2, or under 5 if that zero is sharp. The strongest peak of energy loss can lie far higher. Over 8 eV ε₁ often grazes zero, so the plasmon can be many eV wide, and another zero could have counted. Its energy hasn't been tested against measurement."], "caution": "The crystal's structure or ground state is in some doubt; see the notes after the results.", "structure": {"cell": {"a": 6.66, "b": 18.138, "c": 6.235}, "sites": [["Ca", "4c", 0, 0.1795, 0.25], ["In", "4c", 0, 0.675, 0.25], ["Bi", "8g", 0.2382, 0.5149, 0.25], ["Bi", "8g", 0.2685, 0.3374, 0.25]], "relaxed_in": "r²SCAN+rVV10", "starting_structure": "a calculated one from the Alexandria database"}, "values": {"unscreened_plasma_energy_of_free_electrons_eV": 5.59, "least_unscreened_plasma_energy_over_polarisations_eV": 5.17, "polarisation_of_plasmon_and_onset": "along b", "lowest_plasmon_eV": 13.37, "interband_onset_eV": null, "reflectance_percent": {"450 nm": 67, "550 nm": 76, "633 nm": 78, "650 nm": 79}, "permittivity_at_633_nm": {"ε1": -20, "ε2": 14}, "interband_ε2": {"0.5 eV": 127, "0.75 eV": 84, "1 eV": 54, "1.25 eV": 41, "1.5 eV": 25, "2 eV": 13, "3 eV": 8.5, "5 eV": 4.8}, "plasmonic_quality_−ε1/ε2_at_633_nm": 1.4, "colour_CIELAB": {"L*": 90, "a*": 0, "b*": 7, "C*": 7}, "sunlight_absorbed_by_an_opaque_piece_percent": 22, "daylight_through_a_10_nm_film_percent": 27, "width_of_hyperbolic_range_eV": 0.0, "absorption_of_a_small_sphere_in_water_um2_per_um3": {"400 to 700 nm": 16, "700 to 1350 nm": 2.2}, "mean_interband_ε2_from_800_to_2500_nm": 61}, "ground_state": {"method": "r²SCAN+rVV10", "program": "dft", "energy_above_hull_meV_per_atom": 122, "magnetic_order": "none"}, "notes_on_the_results": {"notes": ["The free electrons' plasma energy is 5.59 eV (5.6 along a, 6.0 along b and 5.2 along c). The plasmon is given for light polarised along b, where the crystal conducts best. With the transitions between bands, the lowest plasmon lies at 13.37 eV, where that polarisation's ε₁ rises through zero and ε₂, with the free electrons' part, is 0.49.", "For light polarised along b, the ε₂ of the transitions between bands is already over 1 at 0.3 eV, the lowest energy that is looked at, so no onset is given. A clear window, in which it stays under 1 just above the plasmon, is looked for only where the plasmon lies under 5 eV.", "At 633 nm, depending on the polarisation, it reflects 80% along a, 82% along b and 73% along c, a contrast of 9 points.", "The absorption of a small sphere of it in water has no strong, clear peak between 0.5 and 5 eV, but rises to 116 μm² per μm³ by 5 eV. The sphere's plasmon needs ε₁ near −3.5 and a small ε₂.", "The remaining notes are on the crystal's structure and ground state.", "The crystal's relaxation moved far from the starting structure."]}, "run_times": {"this_property": ["r²SCAN+rVV10 single point with independent-particle optics (12 atoms, 200 k-points, 100-point k-mesh for the optics, 196 bands, k·p interpolation between the k-points): 44 s on 16 vCPUs (AMD EPYC)."]}}